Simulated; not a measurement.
{"formula": "Ni3(BO3)2", "space_group": "Pnnm", "property": "a calculation that gave no result", "of": {"calculation": "a search for hops corrected by DFT", "settings": {"ion": "Ni", "by": "interstitial", "directions": 1}}, "method": {"name": "a search for hops corrected by DFT, for the crystal as relaxed in r²SCAN+U (U = 2.4 eV on Ni)", "program": "UPET 0.3.1, and the DFT code"}, "notes": ["The remaining notes are on the crystal's structure and ground state.", "In our tests on oxides of divalent Mn or Ni, the gap in r²SCAN with a U was mostly too narrow, by up to 1.8 eV.", "r²SCAN+U can choose the wrong magnetic order, or give one to a crystal that really has none."], "structure": {"cell": {"a": 4.467, "b": 5.408, "c": 8.311}, "sites": [["Ni", "2a", 0, 0, 0], ["Ni", "4f", 0, 0.5, 0.1837], ["B", "4g", 0.4577, 0.254, 0], ["O", "4g", 0.2469, 0.6762, 0], ["O", "8h", 0.2007, 0.7019, 0.3598]], "relaxed_in": "r²SCAN+U (U = 2.4 eV on Ni)", "starting_structure": "a measured one from the Crystallography Open Database"}, "ground_state": {"method": "r²SCAN+U", "program": "dft", "energy_above_hull_meV_per_atom": 0, "magnetic_order": "antiferromagnetic"}, "notes_on_the_results": {"notes": ["No barrier is given for interstitial Ni, since DFT didn't settle the saddle in 10 steps from the learned potential's structure. The search ran in the learned potential PET-OMat, in a supercell of 88 atoms that repeats every 8.9 Å, with the crystal's lattice held. The interstitial is made by adding Ni²⁺, against a uniform background charge. As the potential relaxes it in this supercell, without DFT, the interstitial is a pair of Ni atoms 2.69 Å apart that share one Ni1 site. Energies are counted from the interstitial's lowest form, and the potential's values, in the same supercell, are in brackets. Those values, all of the potential's other figures below and the lengths of the hops come from structures that the potential relaxed and DFT didn't. The hop calculated in r²SCAN+U is one in which 4 atoms move, but not in step, by 2.58, 2.57, 1.34 and 1.34 Å, with its saddle at 2.06 eV (1.40). DFT's steps broke off before they had settled the saddle at 2.06 eV, so that energy is only the last step's, and is no result. The potential's own energies, on structures that it relaxed and DFT didn't, give 1.40 eV in this supercell. Taken as they stand, DFT's give a path along a at 2.06 eV. That figure comes from a run that broke down, so it is no result. For such a defect a potential can be much farther from DFT than for a simple ion in a salt. In the supercell the potential has 1.40 eV for the saddle that limits its own easiest path, and on the same structures, with no atom moved, a second potential, MACE-MPA-0, has 1.66 eV."]}, "run_times": {"this_calculation": ["The learned potential PET-OMat, relaxations and nudged elastic bands for an interstitial's hops, then single points of the smaller cell in MACE-MPA-0 (89 atoms, at least 6 paths, minima and saddles relaxed again with 265 atoms): 2.0 h on 16 vCPUs (AMD EPYC).", "The learned potential PET-OMat, finite-difference Hessian to precondition DFT's steps, 2 runs (89 atoms): 76 to 78 s each on 4 vCPUs (AMD EPYC).", "r²SCAN+U single point, 13 runs (89 atoms, 1 k-point, spin-polarised, charged cell): 50 to 77 s each on 4 vCPUs (AMD EPYC), summing to 13 min.", "Together these used 33 vCPU-hours."]}}